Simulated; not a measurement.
{"formula": "HfNiPt", "space_group": "P4/nmm", "property": "relaxed structure and formation energy", "method": {"name": "r²SCAN", "program": "dft", "known_error": "On alloys and other crystals with few anions or none in our tests, it missed measured formation enthalpies by 0.05 eV per atom and volumes by 1.5% on average. Its competing phases and elements may have used any of our builds. Put on one zero, their energies agreed within 0.13 meV per atom in nine of ten, but about one magnetic run in fifty ended in another state."}, "notes": ["A learned potential took the relaxation's first steps, and DFT finished it. No distortion of lower symmetry was looked for, except any that an order of spins or orbitals brings, so the crystal may be unstable against one.", "The values with spin–orbit coupling rest on a further run, with no atom moved. All the others leave it out.", "The hull is built from a list of measured and predicted phases of these elements, in the same method. Most of those were relaxed by a learned potential and then loosely by DFT, which in a few left the potential's cell as it was.", "In our tests the cohesive energies of 22 transition metals missed by 0.4 eV per atom on average, and a compound carries its elements' errors in proportion.", "The states at the Fermi level are averaged over about 0.1 eV.", "The formation energy is relative to hcp Hf, ferromagnetic fcc Ni and fcc Pt.", "Our list of phases has no other structure of this formula, so none was compared."], "values": {"formation_energy_eV_per_atom": -0.823, "energy_above_hull_meV_per_atom": 83, "cohesive_energy_eV_per_atom": 6.39, "band_gap_eV": 0.0, "states_at_fermi_level_per_eV_per_atom": 0.37, "unenhanced_sommerfeld_coefficient_mJ_per_K2_per_mol_of_atoms": 0.87, "density_g_per_cm3": 14.91, "volume_Å3_per_atom": 16.05, "magnetic_order": "none", "formation_energy_with_spin_orbit_eV_per_atom": -0.824, "band_gap_with_spin_orbit_eV": 0.0, "states_at_fermi_level_with_spin_orbit_per_eV_per_atom": 0.35, "dimensions_of_bonding": 3, "is_polar": false, "nearest_neighbours_Å": {"Ni–Pt": 2.56, "Hf–Pt": 2.69}, "neighbours": {"Hf": "5 Pt (1 at 2.69 and 4 at 2.75 Å), 4 Ni at 2.90 Å and 4 Hf at 3.50 Å", "Ni": "4 Pt at 2.56 Å, 4 Ni at 2.71 Å and 4 Hf at 2.90 Å [cuboctahedron]", "Pt": "4 Ni at 2.56 Å and 5 Hf (1 at 2.69 and 4 at 2.75 Å)"}, "shortest_distances_of_other_pairs_Å": {"Pt–Pt": 3.83}, "lowest_mixture_of_other_formulas": [{"formula": "HfNi2Pt", "space_group": "Cmcm", "share_of_atoms": 0.667, "formation_energy_eV_per_atom": -0.748, "structure_is_by_analogy": true}, {"formula": "HfPt", "space_group": "Cmcm", "share_of_atoms": 0.333, "formation_energy_eV_per_atom": -1.221, "structure_is_from": "the Materials Project"}], "energy_above_that_mixture_meV_per_atom": 83}, "structure": {"origin_choice": 2, "cell": {"a": 3.834, "c": 6.551}, "sites": [["Hf", "2c", 0.25, 0.25, 0.3314], ["Ni", "2a", 0.75, 0.25, 0], ["Pt", "2c", 0.25, 0.25, 0.7413]], "relaxed_in": "r²SCAN", "before_relaxation": {"source": "a calculated one from the Alexandria database", "space_group": "P4/nmm", "origin_choice": 2, "cell": {"a": 3.857, "c": 6.604}, "sites": [["Hf", "2c", 0.25, 0.25, 0.3315], ["Ni", "2a", 0.75, 0.25, 0], ["Pt", "2c", 0.25, 0.25, 0.7389]]}}, "notes_on_the_results": {"notes": ["No lower state came from starting with parallel spins."]}, "run_times": {"relaxation_and_ground_state": ["The learned potential PET-OMat, first guess at the structure, which DFT may not use (6 atoms): 9 s on 4 vCPUs (AMD EPYC).", "r²SCAN single point, 5 runs (6 atoms): from 9 s (100 k-points, spin-polarised) to 20 s (968 k-points) on 4 vCPUs (Intel Xeon), summing to 64 s.", "r²SCAN relaxation (6 atoms, 384 k-points, 6 steps): 21 s on 4 vCPUs (Intel Xeon).", "r²SCAN single point with band energies (6 atoms, 432 k-points, bands at 209 k-points): 22 s on 4 vCPUs (Intel Xeon).", "r²SCAN single point with density of states (6 atoms, 216 k-points, 1,728-point k-mesh for the density of states): 19 s on 4 vCPUs (Intel Xeon).", "r²SCAN+SOC single point with density of states (6 atoms, 216 k-points, 1,728-point k-mesh for the density of states): 44 s on 16 vCPUs (Intel Xeon).", "Together these used 21 vCPU-minutes."]}}